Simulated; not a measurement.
{"material": "amorphous Si₈₀B₂₀ oxide", "nominal_atomic_percent": {"B": 6.9, "O": 65.52, "Si": 27.59}, "how_its_cells_were_made": "The learned potential PET-MAD-S 1.6 cooled 6 melts of about 100 atoms (starting temperature 4300 to 4500 K) at 120 K/ps, with its pressure corrected to DFT's, to 45% of their starting temperature, and then to 300 K in a few ps. VASP, in r²SCAN+rVV10 without spin, then relaxed each glass's atoms and volume at 0 K. Springs kept the hot anions from pairing. So fast a quench leaves more disorder than a real glass has, and the composition may really crystallise or unmix.", "cell": "Number 1 of 6. One cell's values scatter about the glass's.", "atoms_in_the_cell": {"B": 6, "O": 63, "Si": 27}, "structure": {"method": "A learned potential's quench, last relaxed in r²SCAN+rVV10 by our DFT code.", "cubic_cell_side_angstrom": 11.175, "positions_angstrom": {"B": [[6.96, 9.97, 1.11], [0.88, 4.56, 3.35], [5.2, 6.29, 4.0], [11.1, 9.52, 8.96], [6.11, 0.39, 2.96], [2.59, 9.07, 9.32]], "O": [[7.21, 2.28, 10.85], [1.82, 1.33, 4.49], [6.21, 8.7, 1.23], [0.63, 1.17, 2.08], [8.55, 6.28, 4.99], [6.3, 5.54, 3.77], [3.54, 5.71, 9.5], [5.85, 1.57, 2.0], [10.32, 2.39, 4.39], [6.7, 1.76, 5.92], [2.16, 5.17, 7.32], [2.75, 5.94, 0.82], [8.23, 3.93, 3.81], [10.27, 7.17, 0.81], [6.29, 10.88, 0.12], [10.53, 9.51, 7.72], [4.25, 6.35, 3.0], [1.54, 3.46, 2.9], [7.04, 6.41, 7.81], [7.05, 3.98, 8.78], [2.2, 2.64, 7.31], [9.47, 7.97, 3.19], [7.04, 4.47, 6.11], [2.49, 11.15, 6.82], [8.49, 10.99, 6.62], [8.95, 7.04, 9.6], [4.14, 9.28, 6.03], [0.51, 4.07, 8.99], [2.97, 8.17, 10.36], [0.41, 1.26, 6.43], [2.43, 7.71, 4.96], [0.04, 3.85, 6.4], [0.15, 2.78, 0.03], [1.65, 5.53, 3.88], [5.51, 0.45, 4.15], [8.28, 9.66, 0.61], [10.75, 9.62, 1.47], [7.44, 1.39, 8.44], [10.7, 4.71, 3.22], [5.01, 6.96, 5.15], [10.31, 9.76, 10.04], [9.86, 4.94, 10.84], [4.99, 6.49, 0.44], [9.11, 2.34, 6.67], [0.88, 7.76, 2.77], [7.7, 6.42, 0.62], [3.86, 1.87, 5.66], [5.16, 0.09, 7.0], [3.66, 7.17, 7.33], [9.83, 0.63, 0.37], [11.05, 7.11, 5.12], [4.64, 1.95, 0.0], [1.27, 9.25, 9.09], [9.08, 8.72, 5.68], [6.9, 10.63, 2.44], [9.55, 2.65, 1.94], [3.61, 9.69, 8.66], [7.94, 8.88, 8.04], [6.43, 7.78, 9.91], [4.89, 4.82, 7.5], [3.19, 1.65, 2.27], [4.46, 4.0, 1.71], [9.36, 2.86, 9.45]], "Si": [[2.16, 1.43, 6.14], [6.12, 1.26, 0.25], [9.68, 3.43, 3.34], [7.91, 1.29, 6.88], [10.63, 8.13, 2.07], [3.83, 10.37, 7.19], [7.55, 5.07, 4.71], [10.57, 2.39, 5.99], [9.04, 9.55, 7.05], [4.38, 2.39, 1.55], [10.58, 3.69, 10.1], [3.77, 7.76, 5.83], [3.57, 5.66, 7.88], [9.2, 6.39, 11.07], [10.65, 1.79, 1.12], [1.2, 7.05, 4.19], [3.44, 6.71, 10.72], [7.61, 7.53, 8.82], [4.1, 5.56, 1.64], [5.24, 1.08, 5.67], [7.78, 2.66, 9.37], [9.53, 7.52, 4.74], [6.51, 4.91, 7.56], [9.76, 10.2, 0.32], [1.75, 1.86, 3.02], [1.21, 3.88, 7.53], [6.46, 7.44, 0.31]]}}, "density": {"method": "The volume that VASP's r²SCAN+rVV10 gave after the learned potential's quench.", "known_error": "It was 4% from the measured density (root mean square) in 45 oxide glasses and dense films.", "g_per_cm3": 2.18}, "thermal_conductivity": {"method": "Calculated by the harmonic theory of Allen and Feldman, in r²SCAN+rVV10 without spin, by our plane-wave PAW DFT code. That relaxed the cell's atoms again at its volume, to 0.003 eV/Å, and found its force constants by perturbation theory, at 500 eV and Γ. They were interpolated to 4×4×4 wavevectors, with the long-ranged forces of the Born charges. A mode's diffusivity sums its couplings to the others by the heat flux, and we gave that sum's delta function a Gaussian's standard deviation of 1.6 meV, which is four spacings of the lower half of the modes. The modes have Bose–Einstein statistics, and the structure is frozen at every temperature. Anharmonicity, the long free paths of sound waves, any electrons' heat and a film's interfaces are left out.", "known_error": "It usually reads low, and it failed its check on films. For about 55 bulk oxide glasses at room temperature, it gave a median 0.8 of the measured value, and 0.65 to 1.1 for eight in ten. About a quarter of those were measured as diffusivities, which we multiplied by our own heat capacities. For 19 oxide and nitride films the median was 0.8 too, but that range was 0.5 to 1.6, and it predicted the changes between one laboratory's films no better than assuming none. In–Zn and In–Ga–Zn oxides read 0.45 to 0.75, and no oxide of Hf or Zr could be checked. Other temperatures are nearly unchecked, and the cold values can be much lower still, as Si₃N₄'s was at 100 K.", "at_300_k_w_per_m_k": 0.885, "along_x_y_and_z_at_300_k_w_per_m_k": [0.904, 0.856, 0.896], "by_temperature_w_per_m_k": {"100 K": 0.447, "150 K": 0.615, "200 K": 0.734, "250 K": 0.82, "300 K": 0.885, "400 K": 0.976, "500 K": 1.03, "600 K": 1.07}}, "dielectric_response": {"method": "Perturbation theory in r²SCAN+rVV10 by our DFT code, on a shifted 2×2×2 mesh, with the ions' part from the harmonic modes at Γ. One soft mode can dominate that part in a cell.", "known_error": "These weren't themselves checked against measurements. In 356 oxide cells both constants were a median 2% above those of a method in VASP, whose static constant erred by about 25% against measured oxides. That one was 1.6 to 1.8 times too high for five of nine films with much La or Zr, and only 0.4 to 0.6 of the four highest measured constants, those of Nb₂O₅, SrTa₂O₆, LaLuO₃ and a bismuth borate.", "electronic_dielectric_constant": 2.16, "static_dielectric_constant": 3.89, "mean_born_charges_e": {"B": 2.37, "O": -1.6, "Si": 3.22}}, "run_times": ["r²SCAN+rVV10 relaxation, perturbation theory with a field and Allen–Feldman sums in our DFT code (96 atoms): 372 s on 16 vCPUs (AMD EPYC)."]}